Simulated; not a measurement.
{"fragment": "CH2CHCHO", "formula": "C3H4O", "face": "Ru(0001)", "about": "Part of a network of reactions for the thermal atomic layer deposition of Ru on itself. The slab was cut from the crystal at rev-vdW-DF2's lattice (a = 2.711, c = 4.276 Å), and is 6.4 Å thick, with its lowest 50% of atoms held. In rev-vdW-DF2's tests of this slab with Cl, CO and an adatom, a finer k-mesh than the energies' moved an energy of adsorption by up to 0.01 eV (0.5%), a wider cell (where the site was the same) by 0.01 eV (0.6%), and more held layers by 0.07 eV (3.3%), where the percentages are of those energies' mean size.", "method": "Plane-wave PAW DFT. rev-vdW-DF2 made the structures and vibrations, from starts that learned potentials proposed, and r²SCAN+rVV10, optB88-vdW and RPBE are single points on those structures. optB88-vdW is close kin to rev-vdW-DF2, so their agreement shows little, and RPBE has no dispersion, so it binds large fragments too weakly. A star marks what is adsorbed. Each fragment is alone in its cell on a clean face, where a film that grows is crowded and rough. Energies are electronic, with no zero-point energy unless they say so. The slab is Ru64, with its lowest 32 atoms held, in a cell of 1.02 nm² by 22.5 Å, with a dipole correction. Its k-mesh is 2×2 shifted for structures and 3×3 shifted for energies, which are extrapolated from a Gaussian smearing of 0.2 eV. Each energy had a search for lower electronic states. rev-vdW-DF2's also tested for a magnet, and the other methods have spin only where it found one. Free molecules and solids were relaxed in rev-vdW-DF2 too, in cells and meshes of their own, and each method has one cutoff for them and the slab. Atoms count as bonded within 1.22 times the sum of their covalent radii plus 0.1 Å, and hollows of different stacking aren't told apart. Wavenumbers are with the slab held still, so by the reduced mass the stretch of a bond to one of its atoms is too low, by up to about half where that atom is much the lighter.", "search": "The learned potential PET-MAD relaxed 112 starts, which were made by docking it at random sites. It then tried 64 changes to the lowest. Another learned potential relaxed 144 more starts. DFT relaxed 5 of the proposed structures.", "known_errors": ["Against 9 binding energies of H, O and small molecules on Ru, Rh and Ir, derived from measurements, the mean absolute error was 0.33 eV (29% of the mean size) in rev-vdW-DF2, 0.49 (43%) in r²SCAN+rVV10, 0.33 (29%) in optB88-vdW and 0.29 (25%) in RPBE. In rev-vdW-DF2, all of them were too strong. RPBE's error is mostly that of NH₃ and two alkanes, which it binds too weakly or not at all. In rev-vdW-DF2, 7 differences between them of over 0.2 eV (0.61 on average) were 25% off, and 100% had the right sign. So rev-vdW-DF2 missed our pass mark (0.2 eV and 25%, with differences under 50% off and 85% right in sign). Trends between faces are barely tested. No measured case had a halogen, a precursor or a large ligand, or was on Mo or a compound.", "A random 75 early fragments were searched again, about three times as hard and from another seed. In rev-vdW-DF2 that found a state over 0.1 eV lower (3% of a mean formation energy) in 6 of them, by at most 0.8 eV. The larger ones among them had had about 50 to 65 starts on PET-MAD, where later ones have 112."], "adsorption_energy_eV": {"reaction": "CH2CHCHO(g) → CH2CHCHO*", "rev-vdW-DF2": -2.44, "r²SCAN+rVV10": -2.85, "optB88-vdW": -2.28, "RPBE": -1.05, "range": "1.80 eV, 84% of their mean size (0.57 eV without RPBE)", "signs": "agree"}, "formation_energy_eV": {"reaction": "3 CH4(g) + H2O(g) → CH2CHCHO* + 5 H2(g)", "rev-vdW-DF2": 2.15, "r²SCAN+rVV10": 2.31, "optB88-vdW": 2.21, "RPBE": 3.78, "range": "1.63 eV, 62% of their mean size (0.16 eV without RPBE)", "signs": "agree"}, "desorption": {"about": "Whole, by detailed balance with an ideal gas, assuming that every collision sticks with no barrier, on 15 sites a nm². It may react sooner. The adsorbate's atoms vibrate harmonically on a rigid slab, with imaginary modes and those under 50 cm⁻¹ raised to that, which understates the entropy of what is loosely bound.", "°C": [200, 300, 400], "rev-vdW-DF2_zero_point_change_on_adsorbing_eV": -0.02, "free_energy_of_adsorption_at_10_Pa_eV": {"rev-vdW-DF2": [-1.09, -0.81, -0.53], "r²SCAN+rVV10": [-1.5, -1.22, -0.94], "optB88-vdW": [-0.93, -0.65, -0.36], "RPBE": [0.29, 0.58, 0.86]}, "log10_rate_constant_per_s": {"rev-vdW-DF2": [-7.6, -3.1, 0.0], "r²SCAN+rVV10": [-12.0, -6.7, -3.1], "optB88-vdW": [-5.9, -1.7, 1.2], "RPBE": [7.2, 9.1, 10.4], "range": [19.2, 15.8, 13.5], "range_without_RPBE": [6.1, 5.0, 4.3]}}, "in_rev-vdW-DF2": {"bonded": "C to 3 Ru; C to 1 Ru; O to 1 Ru", "bonds_to_the_slab_Å": {"C1–Ru(s)": [2.37, 2.38, 2.44], "C4–Ru(s)": [2.15], "O8–Ru(s)": [2.05]}, "own_bonds_Å": {"C1–H2": 1.13, "C1–H3": 1.11, "C1–C4": 1.46, "C4–H5": 1.09, "C4–C6": 1.43, "C6–H7": 1.11, "C6–O8": 1.31}, "bader_charge_e": -0.62, "bader_charges_e": {"C1": -0.26, "H2": 0.04, "H3": 0.05, "C4": -0.12, "H5": 0.06, "C6": 0.61, "H7": 0.04, "O8": -1.05}, "work_function_eV": {"clean": 5.3, "with_it": 4.78}, "d_band_centre_of_the_bonded_atoms_when_clean_eV": -1.46, "largest_move_of_a_slab_atom_Å": 0.06, "wavenumbers_cm-1": "100 118 158 224 279 324 403 518 578 690 762 816 922 986 1031 1098 1224 1292 1355 1368 2643 2827 2861 3064", "poses_and_their_eV_above_it_on_the_structures_mesh": [["C to 3 Ru; C to 1 Ru; O to 1 Ru", 0.0], ["C to 2 Ru; C to 1 Ru; C to 3 Ru; H to 1 Ru; O to 1 Ru", 0.07], ["C to 3 Ru; C to 1 Ru (×2); O to 1 Ru", 0.07], ["C to 3 Ru; C to 1 Ru (×2); O to 1 Ru", 0.08], ["C to 3 Ru (×2); C to 1 Ru; H to 1 Ru; O to 1 Ru", 0.09]], "structure_Å": "C1 0.00 0.00 1.84; H2 -0.94 0.57 2.08; H3 0.87 0.55 2.25; C4 -0.05 -1.41 2.19; H5 0.80 -1.89 2.68; C6 -1.29 -2.13 2.14; H7 -1.28 -3.21 2.43; O8 -2.46 -1.54 2.06; Ru(s) 0.08 -1.57 0.05; Ru(s) -1.27 0.84 0.02; Ru(s) 1.42 0.81 0.03; Ru(s) -2.67 -1.56 0.02"}, "run_times": ["a search for a fragment's poses with the learned potential PET-MAD (72 atoms): 351 s on 16 vCPUs (AMD EPYC).", "relaxations with a learned potential, and not DFT (72 atoms): 14 s on one shared H100.", "rev-vdW-DF2 relaxation of a slab, 6 runs (64 to 72 atoms): 29 to 132 s each on 16 vCPUs (AMD EPYC, Intel Xeon).", "rev-vdW-DF2 single point on a slab, with a search for lower electronic states, 4 runs (64 to 72 atoms): 16 to 554 s each on 16 vCPUs (AMD EPYC, Intel Xeon).", "r²SCAN+rVV10 single point on a slab, with a search for lower electronic states, 2 runs (64 to 72 atoms): 130 to 200 s each on 16 vCPUs (AMD EPYC, Intel Xeon).", "optB88-vdW single point on a slab, with a search for lower electronic states, 2 runs (64 to 72 atoms): 32 to 234 s each on 16 vCPUs (AMD EPYC, Intel Xeon).", "RPBE single point on a slab, with a search for lower electronic states, 2 runs (64 to 72 atoms): 24 to 41 s each on 16 vCPUs (AMD EPYC).", "rev-vdW-DF2 force constants of an adsorbate by finite differences in the DFT code, 2 runs (72 atoms): 609 to 1,010 s each on 16 vCPUs (Intel Xeon)."]}